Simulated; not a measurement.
{"series": "interstitial Ga in a stack of amorphous SiO₂ on amorphous InGaZnO₄ (model 2), by its depth at interface 2, amorphous InGaZnO₄ over amorphous SiO₂", "what_changes": "its depth, and with it the local bonds and strain, and the potential of any built-in field, which in a glass is an accident of this small cell", "about": "These values are gathered from the members' own records, and the series may have further members that aren't given here. A pair of members is compared in the methods that have both. The methods disagree on it if two put it in opposite orders, each by more than any stated margin, and it's otherwise too close to tell if one is within that margin. Signs are counted likewise. A percentage is null where the mean size is within the margin. Agreement between methods doesn't show that they're right.", "quantities": [{"quantity": "the formation energy of charge +1, in eV, with atoms exchanged with their elements and the Fermi level at the valence edge of amorphous InGaZnO₄"}, {"quantity": "the level +2/+1, in eV over the valence edge of amorphous InGaZnO₄", "methods_and_checks": ["Plane-wave PAW DFT, with waves that fade out about a cutoff of 510 eV and end at 561, the one k-point (¼, ¼, ¼) and 0.01 eV of Gaussian smearing. The meta-GGA r²SCAN and the screened hybrid HSE06 each relaxed all the atoms, at a fixed lattice. Each cell is a periodic stack of 200 to 350 atoms or so, and a charge's images are corrected for in a model of layered dielectrics. Each charge has the lowest form that a search found near that site with the charge kept at the defect. Where a level lies outside the stack's gap, one of its charges is only metastable, and may lie several eV over a form that gives its carrier to the bands. A layer's band edges are calculated apart, in the same functional on a k-mesh, and lined up by the potential at its inner atoms. They are the bulk material's, and lack a thin layer's confinement, though a monolayer's are those of the lone sheet. A crystal's have r²SCAN's shift from spin–orbit coupling, which nothing else has, and a glass's lie in the tails of its bands. Against 10 measured levels of dangling bonds at Si and SiC under SiO₂, HSE06 was 0.58 eV off on average (28% of the gap). That failed our check, as it did no better between like cases than predicting no change. On Si its +1/0 levels were on average 0.31 eV too low (28%), and its 0/−1 levels 0.13 eV too high (12%). On SiC those of a C adatom over a second-layer C, which may not be the measured centre, were 2.01 eV too high (62%). Against 46 measured levels of main-group defects in bulk crystals, placed in the middle of such stacks' channels, HSE06 gave a value for 43, and was 0.13 eV off on average (7% of the gap). That missed our marks, but beat predicting no change between like cases. Against 24 measured levels of transition metals placed likewise, HSE06 was 0.18 eV off on average (13% of the gap). That passed our check. Against 9 measured levels in insulators, which are less surely assigned, HSE06 gave a value for 7, and was 0.54 eV off on average (8% of the insulator's calculated gap), mostly too low. That missed our marks, but beat predicting no change between like cases. Against 36 measured valence offsets at insulators, HSE06 was 0.73 eV off on average (36% of their size), mostly too low. That missed our marks, but beat predicting no change between like cases. HSE06's isotropic hyperfine couplings were a median of 22% from 9 measured ones. That missed our marks, but beat predicting no change between like cases."], "members": [{"member": "in charge +2, 0.1 Å into the amorphous InGaZnO₄ from interface 2, amorphous InGaZnO₄ over amorphous SiO₂; in charge +1, 2.3 Å into the amorphous SiO₂ from interface 2, amorphous InGaZnO₄ over amorphous SiO₂ (started beside O132)", "note": "In HSE06 these two charges are never the lowest together. In charge +1 the atoms ended in different forms in HSE06 and r²SCAN, so part of their difference is one of structure. A cell of twice the area moves HSE06's energy of charge +3 by +0.19 eV, so the values aren't converged to better than that.", "HSE06": 1.78, "HISS": 2.23, "TASK": 1.28, "r²SCAN": 1.01}, {"member": "in charge +2, 0.1 Å into the amorphous InGaZnO₄ from interface 2, amorphous InGaZnO₄ over amorphous SiO₂; in charge +1, 2.3 Å into the amorphous SiO₂ from interface 2, amorphous InGaZnO₄ over amorphous SiO₂ (started beside O100)", "note": "In HSE06 these two charges are never the lowest together. In charge +1 the atoms ended in different forms in HSE06 and r²SCAN, so part of their difference is one of structure. A cell of twice the area moves HSE06's energy of charge +3 by +0.19 eV, so the values aren't converged to better than that.", "HSE06": 1.78, "HISS": 2.23, "TASK": 1.28, "r²SCAN": 1.01}, {"member": "in charge +2, 0.1 Å into the amorphous InGaZnO₄ from interface 2, amorphous InGaZnO₄ over amorphous SiO₂; in charge +1, 2.3 Å into the amorphous SiO₂ from interface 2, amorphous InGaZnO₄ over amorphous SiO₂ (started beside O101)", "note": "In HSE06 these two charges are never the lowest together. In charge +1 the atoms ended in different forms in HSE06 and r²SCAN, so part of their difference is one of structure. A cell of twice the area moves HSE06's energy of charge +3 by +0.38 eV, so the values aren't converged to better than that.", "HSE06": 1.69, "HISS": 2.15, "TASK": 1.2, "r²SCAN": 0.94}, {"member": "in charge +2, 0.3 Å into the amorphous InGaZnO₄ from interface 2, amorphous InGaZnO₄ over amorphous SiO₂; in charge +1, 0.5 Å into the amorphous InGaZnO₄ from interface 2, amorphous InGaZnO₄ over amorphous SiO₂ (started beside O227)", "note": "In HSE06 these two charges are never the lowest together. In HSE06 these atoms have left their sites in the clean stack, by up to 3.4 Å: in charge +3, Zn53; in charge +2, In22 and Zn42; in charge +1, In22. The energies and levels of such a charge include that rearrangement. In charge +1 the atoms ended in different forms in HSE06 and r²SCAN, so part of their difference is one of structure. In HSE06's charge +3 and +2 the added atom has pushed one of the stack's own over 2 Å away. The place given is the added atom's, and the trap may lie several Å from it. In HSE06's charge +2 and +1 the atoms that have moved or rebonded reach nearly or right across the cell, so that form may need its own periodic images. ", "HISS": 2.28, "TASK": 1.28, "r²SCAN": 1.1}, {"member": "in charge +2, 2.1 Å into the amorphous InGaZnO₄ from interface 2, amorphous InGaZnO₄ over amorphous SiO₂; in charge +1, 0.9 Å into the amorphous InGaZnO₄ from interface 2, amorphous InGaZnO₄ over amorphous SiO₂ (started beside O70)", "note": "In HSE06 these two charges are never the lowest together. In HSE06 these atoms have left their sites in the clean stack, by up to 1.9 Å: in charge +1, O101 and O223. The energies and levels of such a charge include that rearrangement. In charge +2 the atoms ended in different forms in HSE06 and r²SCAN, so part of their difference is one of structure. A cell of twice the area moves HSE06's energy of charge +3 by +0.38 eV, so the values aren't converged to better than that. In a cell of twice the area, charge +2 relaxed to other bonds, which is part of its change there."}]}, {"quantity": "the level +3/+1, in eV over the valence edge of amorphous InGaZnO₄", "methods_and_checks": ["Plane-wave PAW DFT, with waves that fade out about a cutoff of 510 eV and end at 561, the one k-point (¼, ¼, ¼) and 0.01 eV of Gaussian smearing. The meta-GGA r²SCAN and the screened hybrid HSE06 each relaxed all the atoms, at a fixed lattice. Each cell is a periodic stack of 200 to 350 atoms or so, and a charge's images are corrected for in a model of layered dielectrics. Each charge has the lowest form that a search found near that site with the charge kept at the defect. Where a level lies outside the stack's gap, one of its charges is only metastable, and may lie several eV over a form that gives its carrier to the bands. A layer's band edges are calculated apart, in the same functional on a k-mesh, and lined up by the potential at its inner atoms. They are the bulk material's, and lack a thin layer's confinement, though a monolayer's are those of the lone sheet. A crystal's have r²SCAN's shift from spin–orbit coupling, which nothing else has, and a glass's lie in the tails of its bands. Against 10 measured levels of dangling bonds at Si and SiC under SiO₂, HSE06 was 0.58 eV off on average (28% of the gap). That failed our check, as it did no better between like cases than predicting no change. On Si its +1/0 levels were on average 0.31 eV too low (28%), and its 0/−1 levels 0.13 eV too high (12%). On SiC those of a C adatom over a second-layer C, which may not be the measured centre, were 2.01 eV too high (62%). Against 46 measured levels of main-group defects in bulk crystals, placed in the middle of such stacks' channels, HSE06 gave a value for 43, and was 0.13 eV off on average (7% of the gap). That missed our marks, but beat predicting no change between like cases. Against 24 measured levels of transition metals placed likewise, HSE06 was 0.18 eV off on average (13% of the gap). That passed our check. Against 9 measured levels in insulators, which are less surely assigned, HSE06 gave a value for 7, and was 0.54 eV off on average (8% of the insulator's calculated gap), mostly too low. That missed our marks, but beat predicting no change between like cases. Against 36 measured valence offsets at insulators, HSE06 was 0.73 eV off on average (36% of their size), mostly too low. That missed our marks, but beat predicting no change between like cases. HSE06's isotropic hyperfine couplings were a median of 22% from 9 measured ones. That missed our marks, but beat predicting no change between like cases."], "members": [{"member": "in charge +3, 1.2 Å into the amorphous InGaZnO₄ from interface 2, amorphous InGaZnO₄ over amorphous SiO₂; in charge +1, 2.3 Å into the amorphous SiO₂ from interface 2, amorphous InGaZnO₄ over amorphous SiO₂ (started beside O132)", "note": "In charge +1 the atoms ended in different forms in HSE06 and r²SCAN, so part of their difference is one of structure. A cell of twice the area moves HSE06's energy of charge +3 by +0.19 eV, so the values aren't converged to better than that."}, {"member": "in charge +3, 1.2 Å into the amorphous InGaZnO₄ from interface 2, amorphous InGaZnO₄ over amorphous SiO₂; in charge +1, 2.3 Å into the amorphous SiO₂ from interface 2, amorphous InGaZnO₄ over amorphous SiO₂ (started beside O100)", "note": "In charge +1 the atoms ended in different forms in HSE06 and r²SCAN, so part of their difference is one of structure. A cell of twice the area moves HSE06's energy of charge +3 by +0.19 eV, so the values aren't converged to better than that."}, {"member": "in charge +3, 1.5 Å into the amorphous InGaZnO₄ from interface 2, amorphous InGaZnO₄ over amorphous SiO₂; in charge +1, 2.3 Å into the amorphous SiO₂ from interface 2, amorphous InGaZnO₄ over amorphous SiO₂ (started beside O101)", "note": "In charge +1 the atoms ended in different forms in HSE06 and r²SCAN, so part of their difference is one of structure. A cell of twice the area moves HSE06's energy of charge +3 by +0.38 eV, so the values aren't converged to better than that.", "HSE06": 2.61, "HISS": 3.14, "TASK": 1.81}, {"member": "in charge +3, 1.6 Å into the amorphous InGaZnO₄ from interface 2, amorphous InGaZnO₄ over amorphous SiO₂; in charge +1, 0.5 Å into the amorphous InGaZnO₄ from interface 2, amorphous InGaZnO₄ over amorphous SiO₂ (started beside O227)", "note": "In HSE06 these atoms have left their sites in the clean stack, by up to 3.4 Å: in charge +3, Zn53; in charge +2, In22 and Zn42; in charge +1, In22. The energies and levels of such a charge include that rearrangement. In charge +1 the atoms ended in different forms in HSE06 and r²SCAN, so part of their difference is one of structure. In HSE06's charge +3 and +2 the added atom has pushed one of the stack's own over 2 Å away. The place given is the added atom's, and the trap may lie several Å from it. In HSE06's charge +2 and +1 the atoms that have moved or rebonded reach nearly or right across the cell, so that form may need its own periodic images. ", "HSE06": 2.84, "TASK": 2.07, "r²SCAN": 2.02}, {"member": "in charge +3, 1.5 Å into the amorphous InGaZnO₄ from interface 2, amorphous InGaZnO₄ over amorphous SiO₂; in charge +1, 0.9 Å into the amorphous InGaZnO₄ from interface 2, amorphous InGaZnO₄ over amorphous SiO₂ (started beside O70)", "note": "In HSE06 these atoms have left their sites in the clean stack, by up to 1.9 Å: in charge +1, O101 and O223. The energies and levels of such a charge include that rearrangement. In charge +2 the atoms ended in different forms in HSE06 and r²SCAN, so part of their difference is one of structure. A cell of twice the area moves HSE06's energy of charge +3 by +0.38 eV, so the values aren't converged to better than that. In a cell of twice the area, charge +2 relaxed to other bonds, which is part of its change there.", "HSE06": 2.69, "HISS": 3.23, "TASK": 1.74, "r²SCAN": 1.82}]}, {"quantity": "the formation energy of charge +2, in eV, with atoms exchanged with their elements and the Fermi level at the valence edge of amorphous InGaZnO₄"}, {"quantity": "the level +3/+2, in eV over the valence edge of amorphous InGaZnO₄", "methods_and_checks": ["Plane-wave PAW DFT, with waves that fade out about a cutoff of 510 eV and end at 561, the one k-point (¼, ¼, ¼) and 0.01 eV of Gaussian smearing. The meta-GGA r²SCAN and the screened hybrid HSE06 each relaxed all the atoms, at a fixed lattice. Each cell is a periodic stack of 200 to 350 atoms or so, and a charge's images are corrected for in a model of layered dielectrics. Each charge has the lowest form that a search found near that site with the charge kept at the defect. Where a level lies outside the stack's gap, one of its charges is only metastable, and may lie several eV over a form that gives its carrier to the bands. A layer's band edges are calculated apart, in the same functional on a k-mesh, and lined up by the potential at its inner atoms. They are the bulk material's, and lack a thin layer's confinement, though a monolayer's are those of the lone sheet. A crystal's have r²SCAN's shift from spin–orbit coupling, which nothing else has, and a glass's lie in the tails of its bands. Against 10 measured levels of dangling bonds at Si and SiC under SiO₂, HSE06 was 0.58 eV off on average (28% of the gap). That failed our check, as it did no better between like cases than predicting no change. On Si its +1/0 levels were on average 0.31 eV too low (28%), and its 0/−1 levels 0.13 eV too high (12%). On SiC those of a C adatom over a second-layer C, which may not be the measured centre, were 2.01 eV too high (62%). Against 46 measured levels of main-group defects in bulk crystals, placed in the middle of such stacks' channels, HSE06 gave a value for 43, and was 0.13 eV off on average (7% of the gap). That missed our marks, but beat predicting no change between like cases. Against 24 measured levels of transition metals placed likewise, HSE06 was 0.18 eV off on average (13% of the gap). That passed our check. Against 9 measured levels in insulators, which are less surely assigned, HSE06 gave a value for 7, and was 0.54 eV off on average (8% of the insulator's calculated gap), mostly too low. That missed our marks, but beat predicting no change between like cases. Against 36 measured valence offsets at insulators, HSE06 was 0.73 eV off on average (36% of their size), mostly too low. That missed our marks, but beat predicting no change between like cases. HSE06's isotropic hyperfine couplings were a median of 22% from 9 measured ones. That missed our marks, but beat predicting no change between like cases."], "members": [{"member": "in charge +3, 1.2 Å into the amorphous InGaZnO₄ from interface 2, amorphous InGaZnO₄ over amorphous SiO₂; in charge +2, 0.1 Å into the amorphous InGaZnO₄ from interface 2, amorphous InGaZnO₄ over amorphous SiO₂ (started beside O132)", "note": "In HSE06 these two charges are never the lowest together. In charge +1 the atoms ended in different forms in HSE06 and r²SCAN, so part of their difference is one of structure. A cell of twice the area moves HSE06's energy of charge +3 by +0.19 eV, so the values aren't converged to better than that."}, {"member": "in charge +3, 1.2 Å into the amorphous InGaZnO₄ from interface 2, amorphous InGaZnO₄ over amorphous SiO₂; in charge +2, 0.1 Å into the amorphous InGaZnO₄ from interface 2, amorphous InGaZnO₄ over amorphous SiO₂ (started beside O100)", "note": "In HSE06 these two charges are never the lowest together. In charge +1 the atoms ended in different forms in HSE06 and r²SCAN, so part of their difference is one of structure. A cell of twice the area moves HSE06's energy of charge +3 by +0.19 eV, so the values aren't converged to better than that."}, {"member": "in charge +3, 1.5 Å into the amorphous InGaZnO₄ from interface 2, amorphous InGaZnO₄ over amorphous SiO₂; in charge +2, 0.1 Å into the amorphous InGaZnO₄ from interface 2, amorphous InGaZnO₄ over amorphous SiO₂ (started beside O101)", "note": "In HSE06 these two charges are never the lowest together. In charge +1 the atoms ended in different forms in HSE06 and r²SCAN, so part of their difference is one of structure. A cell of twice the area moves HSE06's energy of charge +3 by +0.38 eV, so the values aren't converged to better than that.", "HSE06": 3.53, "HISS": 4.12, "TASK": 2.43, "r²SCAN": 2.61}, {"member": "in charge +3, 1.6 Å into the amorphous InGaZnO₄ from interface 2, amorphous InGaZnO₄ over amorphous SiO₂; in charge +2, 0.3 Å into the amorphous InGaZnO₄ from interface 2, amorphous InGaZnO₄ over amorphous SiO₂ (started beside O227)", "note": "In HSE06 these two charges are never the lowest together. In HSE06 these atoms have left their sites in the clean stack, by up to 3.4 Å: in charge +3, Zn53; in charge +2, In22 and Zn42; in charge +1, In22. The energies and levels of such a charge include that rearrangement. In charge +1 the atoms ended in different forms in HSE06 and r²SCAN, so part of their difference is one of structure. In HSE06's charge +3 and +2 the added atom has pushed one of the stack's own over 2 Å away. The place given is the added atom's, and the trap may lie several Å from it. In HSE06's charge +2 and +1 the atoms that have moved or rebonded reach nearly or right across the cell, so that form may need its own periodic images. ", "HSE06": 3.82, "HISS": 4.52, "TASK": 2.86, "r²SCAN": 2.93}, {"member": "in charge +3, 1.5 Å into the amorphous InGaZnO₄ from interface 2, amorphous InGaZnO₄ over amorphous SiO₂; in charge +2, 2.1 Å into the amorphous InGaZnO₄ from interface 2, amorphous InGaZnO₄ over amorphous SiO₂ (started beside O70)", "note": "In HSE06 these two charges are never the lowest together. In HSE06 these atoms have left their sites in the clean stack, by up to 1.9 Å: in charge +1, O101 and O223. The energies and levels of such a charge include that rearrangement. In charge +2 the atoms ended in different forms in HSE06 and r²SCAN, so part of their difference is one of structure. A cell of twice the area moves HSE06's energy of charge +3 by +0.38 eV, so the values aren't converged to better than that. In a cell of twice the area, charge +2 relaxed to other bonds, which is part of its change there."}]}, {"quantity": "the formation energy of charge +3, in eV, with atoms exchanged with their elements and the Fermi level at the valence edge of amorphous InGaZnO₄"}]}